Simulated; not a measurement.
{"series": "Ions by the loss of O from HfOBrₙ, in the gas", "what_changes": "the number of Br ligands, n", "about": "These values are gathered from the members' own records, and the series may have further members that aren't given here. A pair of members is compared in the methods that have both. The methods disagree on it if two put it in opposite orders, each by more than any stated margin, and it's otherwise too close to tell if one is within that margin. Signs are counted likewise. A percentage is null where the mean size is within the margin. Agreement between methods doesn't show that they're right.", "quantities": [{"quantity": "the threshold at 0 K of dissociative attachment, with the electron on what is lost, in eV", "methods_and_checks": ["A threshold is the least energy that an electron has to bring for the parts at rest, with no barrier or resonance calculated, and a negative one means that the step gives out energy. Single points in PySCF, in a triple-zeta basis with diffuse functions (quadruple zeta for CCSD(T)), on ωB97X-D3(BJ) structures, with a shared spin–orbit shift and, unless the value is vertical, zero-point energy. A member may never have been made. Each ion has the lowest form that any start reached. Other isomers weren't searched for, and may lie lower. Thresholds of attachment aren't checked against measurements."], "members": [{"member": "e⁻ + HfO → Hf + O⁻", "note": "The spin–orbit shift, which is only rough for a transition metal's ions, is 0.16 eV for this value. One determinant may give only part of the spin–orbit lowering of the free Hf, so thresholds that produce it may be too high.", "ωB97M-V": 6.73, "PBE0-D3(BJ)": 6.79, "r²SCAN-D4": 6.74, "B2GP-PLYP-D3(BJ)": 7.11, "CCSD(T)": 7.05}, {"member": "e⁻ + HfOBr → HfBr + O⁻", "note": "In the reference determinant of B2GP-PLYP-D3(BJ), HfBr is a mixture of spins (⟨S²⟩ is 0.94, against 0.75 for a pure doublet), which makes B2GP-PLYP-D3(BJ) less sure.", "ωB97M-V": 5.89, "PBE0-D3(BJ)": 6.22, "r²SCAN-D4": 6.45, "B2GP-PLYP-D3(BJ)": 6.35, "CCSD(T)": 6.12}, {"member": "e⁻ + HfOBr2 → HfBr2 + O⁻", "note": "In ωB97M-V, HfBr2 is a mixture of spins (⟨S²⟩ is 0.19, against 0.00 for a pure singlet), and no energy is corrected for that.", "ωB97M-V": 5.69, "PBE0-D3(BJ)": 5.86, "r²SCAN-D4": 6.02, "B2GP-PLYP-D3(BJ)": 6.05, "CCSD(T)": 5.94}], "agreement": {"margin": 0.05, "all methods": {"on_each_member's_sign": {"agree": 3, "disagree": 0}, "on_each_pair's_order": {"agree": 3, "disagree": 0}}, "PBE0-D3(BJ) against ωB97M-V": {"on_each_member's_sign": {"agree": 3, "disagree": 0}, "on_each_pair's_order": {"agree": 3, "disagree": 0}, "mean_difference": 0.187, "mean_absolute_difference_as_percent_of_the_mean_size": 3.1, "mean_absolute_difference_in_changes_between_members_as_percent_of_their_mean_size": 26.0}, "r²SCAN-D4 against ωB97M-V": {"on_each_member's_sign": {"agree": 3, "disagree": 0}, "on_each_pair's_order": {"agree": 3, "disagree": 0}, "mean_difference": 0.3, "mean_absolute_difference_as_percent_of_the_mean_size": 4.9, "mean_absolute_difference_in_changes_between_members_as_percent_of_their_mean_size": 52.9}, "B2GP-PLYP-D3(BJ) against ωB97M-V": {"on_each_member's_sign": {"agree": 3, "disagree": 0}, "on_each_pair's_order": {"agree": 3, "disagree": 0}, "mean_difference": 0.4, "mean_absolute_difference_as_percent_of_the_mean_size": 6.6, "mean_absolute_difference_in_changes_between_members_as_percent_of_their_mean_size": 9.6}, "CCSD(T) against ωB97M-V": {"on_each_member's_sign": {"agree": 3, "disagree": 0}, "on_each_pair's_order": {"agree": 3, "disagree": 0}, "mean_difference": 0.267, "mean_absolute_difference_as_percent_of_the_mean_size": 4.4, "mean_absolute_difference_in_changes_between_members_as_percent_of_their_mean_size": 8.7}}}, {"quantity": "the threshold at 0 K of dissociative ionisation, in eV", "methods_and_checks": ["A threshold is the least energy that an electron has to bring for the parts at rest, with no barrier or resonance calculated, and a negative one means that the step gives out energy. Single points in PySCF, in a triple-zeta basis with diffuse functions (quadruple zeta for CCSD(T)), on ωB97X-D3(BJ) structures, with a shared spin–orbit shift and, unless the value is vertical, zero-point energy. A member may never have been made. Each ion has the lowest form that any start reached. Other isomers weren't searched for, and may lie lower. The check that follows covers only the members that are marked as within it. On 16 measured thresholds of dissociative ionisation (of halomethanes, three hydrides and three carbonyls), ωB97M-V is off by a mean of 0.25 eV (2.1%), which passes the limit of 3% that was set beforehand, as do its trends."], "members": [{"member": "e⁻ + HfO → Hf⁺ + O + 2 e⁻", "note": "The spin–orbit shift, which is only rough for a transition metal's ions, is 0.34 eV for this value. In ωB97M-V, Hf⁺ is a mixture of spins (⟨S²⟩ is 0.91, against 0.75 for a pure doublet), and no energy is corrected for that. Its own record has more doubts.", "ωB97M-V": 14.66, "PBE0-D3(BJ)": 14.73, "r²SCAN-D4": 14.78, "B2GP-PLYP-D3(BJ)": 14.98, "CCSD(T)": 14.87}, {"member": "e⁻ + HfOBr → HfBr⁺ + O + 2 e⁻", "note": "In ωB97M-V, HfBr⁺ is a mixture of spins (⟨S²⟩ is 0.40, against 0.00 for a pure singlet), and no energy is corrected for that.", "ωB97M-V": 14.29, "PBE0-D3(BJ)": 14.43, "r²SCAN-D4": 14.69, "B2GP-PLYP-D3(BJ)": 14.61, "CCSD(T)": 14.52}, {"member": "e⁻ + HfOBr2 → HfBr2⁺ + O + 2 e⁻", "ωB97M-V": 14.73, "PBE0-D3(BJ)": 14.52, "r²SCAN-D4": 14.75, "B2GP-PLYP-D3(BJ)": 14.75, "CCSD(T)": 14.83}], "agreement": {"margin": 0.05, "all methods": {"on_each_member's_sign": {"agree": 3, "disagree": 0}, "on_each_pair's_order": {"agree": 2, "disagree": 1}}, "PBE0-D3(BJ) against ωB97M-V": {"on_each_member's_sign": {"agree": 3, "disagree": 0}, "on_each_pair's_order": {"agree": 2, "disagree": 1}, "mean_difference": 0.0, "mean_absolute_difference_as_percent_of_the_mean_size": 1.0, "mean_absolute_difference_in_changes_between_members_as_percent_of_their_mean_size": 79.5}, "r²SCAN-D4 against ωB97M-V": {"on_each_member's_sign": {"agree": 3, "disagree": 0}, "on_each_pair's_order": {"agree": 2, "disagree": 0, "too_close_to_tell": 1}, "mean_difference": 0.18, "mean_absolute_difference_as_percent_of_the_mean_size": 1.2, "mean_absolute_difference_in_changes_between_members_as_percent_of_their_mean_size": 86.4}, "B2GP-PLYP-D3(BJ) against ωB97M-V": {"on_each_member's_sign": {"agree": 3, "disagree": 0}, "on_each_pair's_order": {"agree": 2, "disagree": 1}, "mean_difference": 0.22, "mean_absolute_difference_as_percent_of_the_mean_size": 1.5, "mean_absolute_difference_in_changes_between_members_as_percent_of_their_mean_size": 68.2}, "CCSD(T) against ωB97M-V": {"on_each_member's_sign": {"agree": 3, "disagree": 0}, "on_each_pair's_order": {"agree": 2, "disagree": 0, "too_close_to_tell": 1}, "mean_difference": 0.18, "mean_absolute_difference_as_percent_of_the_mean_size": 1.2, "mean_absolute_difference_in_changes_between_members_as_percent_of_their_mean_size": 29.5}}}, {"quantity": "the threshold at 0 K of dissociative attachment, with the electron on what remains, in eV", "methods_and_checks": ["A threshold is the least energy that an electron has to bring for the parts at rest, with no barrier or resonance calculated, and a negative one means that the step gives out energy. Single points in PySCF, in a triple-zeta basis with diffuse functions (quadruple zeta for CCSD(T)), on ωB97X-D3(BJ) structures, with a shared spin–orbit shift and, unless the value is vertical, zero-point energy. A member may never have been made. Each ion has the lowest form that any start reached. Other isomers weren't searched for, and may lie lower. Thresholds of attachment aren't checked against measurements."], "members": [{"member": "e⁻ + HfOBr → HfBr⁻ + O", "ωB97M-V": 6.81, "PBE0-D3(BJ)": 6.88, "r²SCAN-D4": 7.15, "B2GP-PLYP-D3(BJ)": 7.15, "CCSD(T)": 6.92}, {"member": "e⁻ + HfOBr2 → HfBr2⁻ + O", "ωB97M-V": 5.81, "PBE0-D3(BJ)": 5.88, "r²SCAN-D4": 6.21, "B2GP-PLYP-D3(BJ)": 6.0, "CCSD(T)": 5.89}], "agreement": {"margin": 0.05, "all methods": {"on_each_member's_sign": {"agree": 2, "disagree": 0}, "on_each_pair's_order": {"agree": 1, "disagree": 0}}, "PBE0-D3(BJ) against ωB97M-V": {"on_each_member's_sign": {"agree": 2, "disagree": 0}, "on_each_pair's_order": {"agree": 1, "disagree": 0}, "mean_difference": 0.07, "mean_absolute_difference_as_percent_of_the_mean_size": 1.1, "mean_absolute_difference_in_changes_between_members_as_percent_of_their_mean_size": 0.0}, "r²SCAN-D4 against ωB97M-V": {"on_each_member's_sign": {"agree": 2, "disagree": 0}, "on_each_pair's_order": {"agree": 1, "disagree": 0}, "mean_difference": 0.37, "mean_absolute_difference_as_percent_of_the_mean_size": 5.9, "mean_absolute_difference_in_changes_between_members_as_percent_of_their_mean_size": 6.0}, "B2GP-PLYP-D3(BJ) against ωB97M-V": {"on_each_member's_sign": {"agree": 2, "disagree": 0}, "on_each_pair's_order": {"agree": 1, "disagree": 0}, "mean_difference": 0.265, "mean_absolute_difference_as_percent_of_the_mean_size": 4.2, "mean_absolute_difference_in_changes_between_members_as_percent_of_their_mean_size": 15.0}, "CCSD(T) against ωB97M-V": {"on_each_member's_sign": {"agree": 2, "disagree": 0}, "on_each_pair's_order": {"agree": 1, "disagree": 0}, "mean_difference": 0.095, "mean_absolute_difference_as_percent_of_the_mean_size": 1.5, "mean_absolute_difference_in_changes_between_members_as_percent_of_their_mean_size": 3.0}}}]}